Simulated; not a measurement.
{"title": "On amorphous HfO₂ with 6.7 F per nm², Al(C₂H₅)₃ hands one C₂H₅ to one Hf atom, and leaves with one of the surface's halogen atoms", "sort": "barrier of a ligand exchange", "process": "A model of a step in thermal atomic layer etching. Materials and reagents are varied systematically, so this pair needn't be a known or workable etch.", "equation": "F* + Al(C₂H₅)₃ → C₂H₅* + AlF(C₂H₅)₂", "notation": "A star marks what is bound to the surface. Each gas is the one written molecule, though some would condense or form dimers, as those of Al and Ga do strongly.", "surface": "amorphous HfO₂ with 6.7 F per nm². The reacting atom is one of the top Hf atoms, chosen for its bonds to F. It starts with 5 F and 1 O as neighbours, of which 1 F is terminal. Only paths that hand the ligand to that atom were searched. A deeper search found a form 0.21 eV lower in r²SCAN+rVV10, from which no path was sought.", "series": [{"series": "On fluorides and fluorinated surfaces, Al(C₂H₅)₃ hands one C₂H₅ to a metal atom, and leaves with one of the surface's halogen atoms", "what_changes": "the surface", "here": "amorphous HfO₂ with 6.7 F per nm²"}, {"series": "On amorphous HfO₂ with 6.7 F per nm², AlL₃ hands one L to one Hf atom, and leaves with one of the surface's halogen atoms", "what_changes": "the ligand L", "here": "C₂H₅"}], "method": {"slab": "The slab was cut from a glass that the learned potential PET-MAD-S 1.6 quenched from the melt, and that r²SCAN+rVV10 relaxed to zero stress. Its lower part is held, and carries three split water molecules. That potential placed the water, and annealed the slab, and r²SCAN+rVV10 then chose among several forms. The top's F atoms took the places of the hydroxyls from four split water molecules. For this record DFT relaxed all but the 49 held atoms of the slab's 97 (Hf₂₈H₆O₅₅F₈), in a periodic cell of 11.05 by 10.82 Å at 92° (1.19 nm²) that is 30 Å high.", "dft": "Plane-wave PAW DFT, with a cutoff of 570 eV (around which the plane waves fade out), the Γ point alone, Gaussian smearing of 0.02 eV and a dipole correction. Each gas is one molecule in a box, at the same cutoff. Structures were converged on r²SCAN+rVV10's own forces, to 0.03 eV/Å unless a doubt says otherwise, by our optimiser, in which a learned potential only chooses the next point. Each energy is then a single point with a search for lower electronic states, magnetic ones included. The values in HSE06-D3(BJ), rev-vdW-DF2, RPBE and ωB97M-V are such single points on r²SCAN+rVV10's structures, and not those methods' own minima or saddles. RPBE has no dispersion term, so can put a state that dispersion binds, as it does a large adsorbed molecule, far too high.", "search": "Paths were searched with the potential PET-MAD (PET-MAD-S 1.6, learned from r²SCAN without spin), with D3(BJ) added. From 33 choices of reacting atoms it relaxed 224 poses with the bonds half made, tried to climb from 44 of them to saddles, and drove the bonds from 20 other starts, and found 15 paths, repeats included. The choices were of these sorts: Al goes to a terminal F of the same Hf atom; Al goes to a bridging F of the same Hf atom; Al goes to a bridging F that isn't bonded to that Hf atom. 2 of the lowest paths were then tried in DFT. The record gives one that runs downhill from the gas if there is one, and otherwise the lowest, preferring those without side reactions. Each saddle has a negative curvature in DFT, and was followed down on both sides. A lower path, or another reaction altogether, may exist. Any barrier between the gas and the path's start wasn't searched for in DFT. Where a path's products lie above its saddle, it was ranked mostly by their energy in the potential. The potential also searched for deeper bound states, from about 30 starts in which the ligand had already passed. DFT relaxed the adsorbed complex from a given start, which came from a separate calculation of this gas's adsorption anywhere on this face. DFT relaxed the deeper bound state itself from a given start, which was adapted from a like gas's structure on this face.", "zero_point_terms": "They are harmonic, from the vibrations of 14 atoms at and around the reacting bonds, with all the others held. None is given for a value whose free molecule isn't wholly among those atoms.", "warnings": "The optimiser's points go through the program's interface for dynamics, which can warn of a trajectory's energy whenever the search jumps to an unrelated structure. A real change of electronic state at a given structure shows against its single point, and is then listed as a doubt."}, "known_errors": ["This sort missed our check against the temperatures at which chlorosilanes begin to exchange Cl for F on fluoride powders, which tests only an order. Over 14 cases, the path's highest point over the free reagent in r²SCAN+rVV10 put 16 of 22 like pairs (73%) in the measured order, where the mark was 75% and chance gives 50%. No other reagent or sort of surface was tested. Si(CH₃)₄, which doesn't react, lay above SiCl₄ on 5 of the 5 fluorides that have both values, where the mark was 5 of 6. No single step's measured barrier was found.", "A search with twice the effort and another seed led DFT to a highest saddle or a product over 0.1 eV lower in 8 of 28 repeated cases (by up to 1.19 eV), and to another sort of outcome in 3. On bare oxides alone, it found a lower one in 4 of 7. A finer k-mesh changed 14 cases' energies by 0.003 eV on average (0.4% of their mean size), and by at most 0.01.", "Molecules and crystals passed our check of the changes between like cases, against measured or tabulated enthalpies, which include the vibrations that these energies lack. r²SCAN+rVV10's mean errors, with their shares of the enthalpies' mean size, were 0.17 eV (5%) for 19 sublimations of halides, 0.10 eV (9%) for 13 gaseous dimers and adducts, 0.31 eV (33%) for 9 gas reactions that each exchange two to four F for Cl (half of it from InF₃ alone) and 0.33 eV (35%) for 4 reactions that form gaseous acetylacetonates. In the first two groups its values mostly lie above the enthalpies. On r²SCAN+rVV10's structures the four shares were 4, 8, 50 and 52% in HSE06-D3(BJ); 11, 10, 39 and 46% in rev-vdW-DF2; 43, 42, 41 and 53% in RPBE; 4, 5, 35 and 24% in ωB97M-V.", "Energies are electronic ones, extrapolated to no smearing, with no zero-point, thermal or entropy terms and no spin–orbit coupling. They hold for this slab and coverage, and the slab's size wasn't varied for this case."], "doubts": ["This is one patch of 1.2 nm² of one glass, whose sites differ from each other and from other patches'.", "Some of these results are doubtful; see the notes after them."], "reacting_bonds": {"site_and_mechanism": "Al goes to a terminal F of the same Hf atom", "bonds_to_form": ["C106–Hf55", "Al98–F97"], "bonds_to_break": ["Al98–C106"], "bonds_free_to_break_or_stay": ["F97–Hf55"]}, "outcome": "One saddle was found on the path. This path's largest rise is from the adsorbed complex to the products apart. Off this path, a larger rise is the leaving molecule's desorption (with any later settling of the surface), after the exchange, from the most strongly bound state that was found.", "values": [{"quantity": "barrier", "definition": "The energy of the saddle less that of the adsorbed complex. The path itself starts 0.62 eV above the latter, and no barrier between those two was calculated.", "eV": {"r²SCAN+rVV10": 1.2, "HSE06-D3(BJ)": 1.48, "rev-vdW-DF2": 1.21, "RPBE": 0.83, "ωB97M-V": 1.28}, "agreement": "The slab's 4 methods with dispersion span 0.28 eV, or 23% of r²SCAN+rVV10's value.", "zero_point_term_to_add_eV": {"r²SCAN+rVV10": -0.02}}, {"quantity": "saddle's energy from the gas", "definition": "The energy of the saddle less that of the reactants apart. It's negative where the saddle lies below the gas's level.", "eV": {"r²SCAN+rVV10": -0.77, "HSE06-D3(BJ)": -0.65, "rev-vdW-DF2": -0.35, "RPBE": 1.05, "ωB97M-V": -0.74}, "agreement": "The slab's 4 methods with dispersion agree on the sign, and span 0.42 eV, or 55% of r²SCAN+rVV10's value. RPBE, without dispersion, has the opposite sign to r²SCAN+rVV10."}, {"quantity": "reverse barrier", "definition": "The energy of the saddle less that of the path's end.", "eV": {"r²SCAN+rVV10": 1.06, "HSE06-D3(BJ)": 1.19, "rev-vdW-DF2": 1.08, "RPBE": 1.29, "ωB97M-V": 1.1}, "agreement": "The slab's 4 methods with dispersion span 0.13 eV, or 12% of r²SCAN+rVV10's value.", "zero_point_term_to_add_eV": {"r²SCAN+rVV10": -0.02}}, {"quantity": "largest rise", "definition": "Each method's own largest rise from one state to a later one, between the reactants and the products, among the path's states that it calculated. In r²SCAN+rVV10 it's from the adsorbed complex to the products apart.", "eV": {"r²SCAN+rVV10": 2.09, "HSE06-D3(BJ)": 2.24, "rev-vdW-DF2": 1.7, "RPBE": 1.05, "ωB97M-V": 2.14}, "agreement": "The slab's 4 methods with dispersion span 0.54 eV, or 26% of r²SCAN+rVV10's value."}, {"quantity": "adsorption energy", "definition": "The energy of the adsorbed complex less that of the reactants apart. It's negative where the gas binds. That state is a chemically bound adduct, with Al98–O76 formed.", "eV": {"r²SCAN+rVV10": -1.97, "HSE06-D3(BJ)": -2.13, "rev-vdW-DF2": -1.57, "RPBE": 0.23, "ωB97M-V": -2.02}, "agreement": "The slab's 4 methods with dispersion agree on the sign, and span 0.56 eV, or 28% of r²SCAN+rVV10's value. RPBE, without dispersion, has the opposite sign to r²SCAN+rVV10."}, {"quantity": "reaction energy", "definition": "The energy of the products apart less that of the reactants apart. It's negative where the step releases energy. The surface after was relaxed from this path's end, and may not be in its lowest form.", "eV": {"r²SCAN+rVV10": 0.12, "HSE06-D3(BJ)": 0.11, "rev-vdW-DF2": 0.13, "RPBE": 0.27, "ωB97M-V": 0.12}, "agreement": "The slab's 4 methods with dispersion agree on the sign, and span 0.02 eV, or 17% of r²SCAN+rVV10's value. RPBE, without dispersion, has the same sign as r²SCAN+rVV10."}, {"quantity": "reaction energy before anything leaves", "definition": "The energy of the path's end less that of the reactants apart.", "eV": {"r²SCAN+rVV10": -1.83, "HSE06-D3(BJ)": -1.84, "rev-vdW-DF2": -1.43, "RPBE": -0.24, "ωB97M-V": -1.84}, "agreement": "The slab's 4 methods with dispersion agree on the sign, and span 0.41 eV, or 22% of r²SCAN+rVV10's value. RPBE, without dispersion, has the same sign as r²SCAN+rVV10."}, {"quantity": "desorption energy of what leaves", "definition": "The energy of the products apart less that of the path's end. It includes the surface's relaxation afterwards, and no barrier to it was searched for.", "eV": {"r²SCAN+rVV10": 1.94, "HSE06-D3(BJ)": 1.95, "rev-vdW-DF2": 1.57, "RPBE": 0.51, "ωB97M-V": 1.96}, "agreement": "The slab's 4 methods with dispersion agree on the sign, and span 0.39 eV, or 20% of r²SCAN+rVV10's value. RPBE, without dispersion, has the same sign as r²SCAN+rVV10."}, {"quantity": "reaction energy once the surface has settled", "definition": "The same equation's energy, with the surface after in the lowest form that was found for the ligand on that atom. It was relaxed by DFT, at a cutoff of 570 eV throughout, and no path to it was calculated. This record's doubts don't cover that form. It counts from the lower form of the starting surface, and not from the path's own. Any moves count from a rebuilt surface, 0.21 eV below the prepared one in r²SCAN+rVV10, in which the Hf atom has 5 F and 1 O as neighbours. An O and an F beside that atom have traded sites.", "eV": {"r²SCAN+rVV10": 0.15, "rev-vdW-DF2": 0.17, "RPBE": 0.28, "HSE06-D3(BJ)": 0.13, "ωB97M-V": 0.14}, "agreement": "The slab's 4 methods with dispersion agree on the sign, and span 0.04 eV, or 27% of r²SCAN+rVV10's value. RPBE, without dispersion, has the same sign as r²SCAN+rVV10."}, {"quantity": "energy of the deepest bound state that was found", "definition": "From the reactants apart. DFT relaxed it from a given start. The way into it wasn't calculated. In it the exchange is done, and the molecule that is to leave is still adsorbed. It has the bonds Hf55–C113 2.20, Hf74–F97 2.13, F77–Al98 1.82, F97–Al98 1.78, Al98–C99 1.94 and Al98–C106 1.96 Å.", "eV": {"r²SCAN+rVV10": -2.56, "HSE06-D3(BJ)": -2.63, "rev-vdW-DF2": -2.13, "RPBE": -0.8, "ωB97M-V": -2.54}, "agreement": "The slab's 4 methods with dispersion agree on the sign, and span 0.50 eV, or 20% of r²SCAN+rVV10's value. RPBE, without dispersion, has the same sign as r²SCAN+rVV10."}, {"quantity": "rise from that state", "definition": "The energy of the leaving gas and the surface after the step, less that state's. It is the leaving molecule's desorption (with any later settling of the surface), after the exchange, from the most strongly bound state that was found. It matters only if the molecule reaches that state. The other values count from the path's own states.", "eV": {"r²SCAN+rVV10": 2.68, "HSE06-D3(BJ)": 2.74, "rev-vdW-DF2": 2.27, "RPBE": 1.07, "ωB97M-V": 2.66}, "agreement": "The slab's 4 methods with dispersion span 0.47 eV, or 18% of r²SCAN+rVV10's value."}], "notes": ["The potential also found a route to the products apart with no saddle, whose top it puts at +0.0 eV, so the gas may be able to leave without crossing this one.", "The bond Al98–F97 is already made at the path's start, so the reagent is chemically bound there, and any barrier to that bond's forming is unknown.", "No rate is given, since the barrier or the vibrations that were calculated don't support one."], "states": {"about": "All of these are r²SCAN+rVV10's, unless a key names another method. An atom's number is its place in the cell, and a bonded neighbour is any atom within about 1.3 times the sum of the covalent radii, which at a saddle can be a mere contact. Energies count from the surface before the step, with any arriving gas far away. An imaginary wavenumber is from DFT's curvature along a direction that the optimiser's model gave, so its size is a lower limit. Stiff vibrations are the harmonic ones above 1300 cm⁻¹, of the atoms around the reacting bonds alone. A slab's gap and edges are those of the whole thin slab at its k-points, surface states and underside included, so they aren't the material's own. Where a molecule has no bound empty level, its LUMO is a state of its box. The dipole is the whole cell's, and is positive where its positive end is on top.", "in_order": [{"state": "the surface before the step", "is": "a minimum", "lengths_Å": {"F97–Hf55": 1.89}, "bonded_neighbours_Å": {"Hf55": "F97 1.89, F72 2.06, F96 2.09, F70 2.15, F94 2.16, O81 1.96", "F97": "Hf55 1.89"}, "bader_charges_e": {"Hf55": 2.81, "F97": -0.69}, "gap_eV": {"r²SCAN+rVV10": 4.34, "HSE06-D3(BJ)": 5.45}, "band_edges_from_the_vacuum_eV": {"r²SCAN+rVV10": {"highest_filled": -7.09, "lowest_empty": -2.74}, "HSE06-D3(BJ)": {"highest_filled": -7.78, "lowest_empty": -2.34}}, "dipole_e_Å": -0.4}, {"state": "the arriving gas", "is": "a molecule of AlC₆H₁₅", "lengths_Å": {"Al98–C106": 1.96}, "stiff_vibrations_per_cm": [1432, 2979, 3008], "bonded_neighbours_Å": {"Al98": "C113 1.96, C99 1.96, C106 1.96", "C106": "H109 1.10, H108 1.10, C107 1.53, Al98 1.96"}, "bader_charges_e": {"Al98": 2.32, "C106": -0.7}, "homo_lumo_gap_eV": {"r²SCAN+rVV10": 5.06, "HSE06-D3(BJ)": 5.73}}, {"state": "the adsorbed complex", "is": "a minimum off the path, the lowest that was found with the gas whole, which may lie at another site", "energy_eV": -1.97, "lengths_Å": {"Al98–C106": 2.05, "Al98–O76": 1.89, "Al98–Hf73": 2.88}, "stiff_vibrations_per_cm": [1431, 2965, 2990], "bonded_neighbours_Å": {"Hf73": "O59 2.00, O63 2.02, O66 2.11, O76 2.28, O67 2.63, F77 2.12, C106 2.68", "O76": "Al98 1.89, Hf69 2.18, Hf60 2.19, Hf73 2.28", "Al98": "O76 1.89, C99 1.96, C113 2.01, C106 2.05", "C106": "H108 1.10, H109 1.10, C107 1.54, Al98 2.05, Hf73 2.68"}, "bader_charges_e": {"Hf73": 2.68, "O76": -1.51, "Al98": 2.4, "C106": -0.69, "sum over the atoms from the gas": 0.15}, "gap_eV": {"r²SCAN+rVV10": 3.65, "HSE06-D3(BJ)": 4.62}, "dipole_e_Å": -0.35, "other_bonds_since_the_reactants": "Hf73–C106 and O76–Al98 formed"}, {"state": "the path's start", "is": "a minimum", "energy_eV": -1.35, "lengths_Å": {"C106–Hf55": 2.57, "Al98–F97": 1.82, "Al98–C106": 2.09, "F97–Hf55": 2.07}, "other_bonds_since_the_reactants": "Hf55–H109 formed"}, {"state": "the saddle", "is": "a saddle", "energy_eV": -0.77, "lengths_Å": {"C106–Hf55": 2.42, "Al98–F97": 1.8, "Al98–C106": 2.28, "F97–Hf55": 2.12}, "angles_deg": {"Al98–C106–Hf55": 81, "F97–Hf55–C106": 70, "C106–Al98–F97": 79, "Hf55–F97–Al98": 102}, "imaginary_wavenumber_per_cm": 80, "stiff_vibrations_per_cm": [1421, 2842, 2920], "bonded_neighbours_Å": {"Hf55": "O81 1.98, F72 2.04, F96 2.11, F94 2.12, F97 2.12, F70 2.16, C106 2.42", "F97": "Al98 1.80, Hf55 2.12", "Al98": "F97 1.80, F95 2.28, C99 1.96, C113 2.00, C106 2.28", "C106": "H108 1.11, H109 1.12, C107 1.54, Al98 2.28, Hf55 2.42"}, "bader_charges_e": {"Hf55": 2.75, "F97": -0.85, "Al98": 2.44, "C106": -0.62}, "gap_eV": {"r²SCAN+rVV10": 3.53, "HSE06-D3(BJ)": 4.57}, "dipole_e_Å": -0.1, "other_bonds_since_the_reactants": "Hf74–H116 and F95–Al98 formed"}, {"state": "the path's end", "is": "a minimum", "energy_eV": -1.83, "lengths_Å": {"C106–Hf55": 2.26, "Al98–F97": 1.79, "Al98–C106": 4.6, "F97–Hf55": 2.1}, "stiff_vibrations_per_cm": [1427, 2932, 3049], "bonded_neighbours_Å": {"Hf55": "O81 2.06, F70 2.08, F97 2.10, F96 2.13, F72 2.14, F94 2.22, C106 2.26", "F97": "Al98 1.79, Hf55 2.10", "Al98": "F97 1.79, F95 1.80, C99 1.95, C113 1.96", "C106": "H109 1.09, H108 1.10, C107 1.53, Hf55 2.26"}, "bader_charges_e": {"Hf55": 2.73, "F97": -0.85, "Al98": 2.46, "C106": -0.4}, "gap_eV": {"r²SCAN+rVV10": 3.25, "HSE06-D3(BJ)": 4.25}, "dipole_e_Å": -0.2, "other_bonds_since_the_reactants": "F95–Al98 formed, and Hf74–F95 parted"}, {"state": "the surface after the step", "is": "a minimum", "lengths_Å": {"C106–Hf55": 2.19}, "stiff_vibrations_per_cm": [1423, 3004, 3058], "bonded_neighbours_Å": {"Hf55": "O81 1.96, F72 2.06, F96 2.11, F70 2.14, F94 2.19, C106 2.19", "C106": "H109 1.09, H108 1.10, C107 1.54, Hf55 2.19"}, "bader_charges_e": {"Hf55": 2.63, "C106": -0.43}, "gap_eV": {"r²SCAN+rVV10": 3.8, "HSE06-D3(BJ)": 4.8}, "band_edges_from_the_vacuum_eV": {"r²SCAN+rVV10": {"highest_filled": -6.12, "lowest_empty": -2.32}, "HSE06-D3(BJ)": {"highest_filled": -6.72, "lowest_empty": -1.92}}, "dipole_e_Å": -0.12}, {"state": "the leaving gas", "is": "a molecule of AlC₄H₁₀F", "lengths_Å": {"Al98–F97": 1.66}, "bonded_neighbours_Å": {"F97": "Al98 1.66", "Al98": "F97 1.66, C99 1.95, C113 1.95"}, "bader_charges_e": {"F97": -0.89, "Al98": 2.39}, "homo_lumo_gap_eV": {"r²SCAN+rVV10": 5.49, "HSE06-D3(BJ)": 6.04}}]}, "structures": {"about": "Positions in Å of the reacting groups and the atoms that hold them, with the vacuum along +z. The minima and saddles are r²SCAN+rVV10's. The slab is periodic in its plane, so two bonded atoms may be printed a cell apart.", "the path's start": "Hf55 4.60 5.52 16.86; F70 6.76 5.49 16.86; F72 5.18 3.55 16.82; Hf74 4.64 1.61 15.93; O81 3.37 5.24 15.38; F94 3.12 7.07 17.11; F95 2.85 2.57 16.85; F96 5.46 7.09 15.74; F97 3.36 4.74 18.31; Al98 4.32 5.13 19.81; C99 3.04 5.73 21.17; C100 1.86 6.52 20.59; H101 3.56 6.35 21.92; H102 2.67 4.87 21.73; H103 1.29 5.91 19.88; H104 2.20 7.41 20.04; H105 1.16 6.86 21.35; C106 5.25 6.81 18.99; C107 6.59 6.81 19.75; H108 4.54 7.49 19.48; H109 5.42 7.36 18.05; H110 7.01 7.82 19.85; H111 7.33 6.18 19.26; H112 6.48 6.42 20.77; C113 5.55 3.60 19.98; C114 4.86 2.24 19.80; H115 6.05 3.62 20.95; H116 6.36 3.70 19.24; H117 4.15 2.03 20.60; H118 5.57 1.40 19.78; H119 4.27 2.19 18.87", "the saddle": "Hf55 4.59 5.58 16.80; F70 6.75 5.51 16.84; F72 5.12 3.61 16.67; Hf74 4.67 1.57 15.95; O81 3.40 5.32 15.24; F94 3.19 7.14 17.07; F95 2.84 2.47 16.94; F96 5.52 7.21 15.84; F97 2.86 4.71 17.68; Al98 3.57 3.51 18.82; C99 2.15 3.45 20.17; C100 1.19 4.66 20.17; H101 2.60 3.33 21.17; H102 1.57 2.53 20.02; H103 0.67 4.75 19.22; H104 1.73 5.60 20.32; H105 0.44 4.59 20.96; C106 4.94 5.30 19.18; C107 6.38 5.09 19.69; H108 4.25 5.15 20.03; H109 4.75 6.39 19.07; H110 7.07 5.79 19.23; H111 6.74 4.09 19.45; H112 6.46 5.22 20.77; C113 4.78 1.93 19.00; C114 4.06 0.72 19.61; H115 5.59 2.23 19.68; H116 5.41 1.57 18.15; H117 3.67 0.98 20.60; H118 4.72 -0.14 19.74; H119 3.22 0.39 19.00", "the path's end": "Hf55 4.61 5.44 16.94; F70 6.64 5.13 16.60; F72 4.94 3.33 17.06; Hf74 4.77 1.53 15.92; O81 3.29 5.22 15.37; F94 3.04 7.00 17.13; F95 2.20 2.88 17.14; F96 5.42 6.98 15.71; F97 3.39 4.72 18.49; Al98 2.55 3.19 18.87; C99 0.89 3.64 19.80; C100 0.04 4.75 19.16; H101 1.15 3.92 20.83; H102 0.28 2.73 19.91; H103 -0.31 4.46 18.17; H104 0.61 5.67 19.04; H105 -0.84 4.99 19.77; C106 5.49 6.72 18.58; C107 6.63 7.67 18.21; H108 5.86 5.97 19.30; H109 4.71 7.28 19.11; H110 6.28 8.47 17.55; H111 7.47 7.14 17.72; H112 7.10 8.15 19.07; C113 3.76 1.78 19.49; C114 3.00 0.54 20.00; H115 4.41 2.17 20.28; H116 4.48 1.46 18.71; H117 2.32 0.80 20.81; H118 3.68 -0.23 20.38; H119 2.41 0.08 19.20", "the deeper bound state": "Hf55 4.65 5.58 16.73; F70 6.80 5.61 16.92; F72 5.20 3.64 16.68; Hf74 4.56 1.66 15.96; F77 7.37 -0.22 17.10; O81 3.29 5.23 15.37; F94 3.18 7.16 17.00; F96 5.55 7.27 15.83; F97 5.39 1.22 17.87; Al98 6.86 0.59 18.65; C99 6.37 -0.82 19.89; C100 5.65 -2.01 19.24; H101 5.73 -0.40 20.68; H102 7.26 -1.17 20.42; H103 6.29 -2.49 18.48; H104 4.73 -1.72 18.74; H105 5.40 -2.79 19.97; C106 8.16 2.03 18.92; C107 8.82 2.56 17.63; H108 8.93 1.68 19.61; H109 7.67 2.87 19.44; H110 8.08 2.95 16.93; H111 9.39 1.77 17.12; H112 9.53 3.37 17.83; C113 4.01 5.28 18.81; C114 4.88 4.36 19.67; H115 2.98 4.88 18.75; H116 3.90 6.26 19.28; H117 5.91 4.72 19.72; H118 4.91 3.35 19.26; H119 4.52 4.29 20.70"}, "notes_on_the_results": {"doubts": ["The path's start lies 0.62 eV above the adsorbed complex. No path up to it was converged, so a higher saddle may lie there.", "In the adsorbed complex, from which the barrier counts, the gas is bonded to Hf73 and O76 and not to the reacting site. In r²SCAN+rVV10 0.62 eV of that value is its move from there to the path's start."]}, "run_times": ["search for a molecule's low forms with the learned potential OrbMol-v2, 2 runs (16 to 22 atoms): 86 to 101 s each on 8 vCPUs (AMD EPYC).", "search for the step's paths with the learned potential PET-MAD and D3(BJ) (119 atoms): 5,035 s on 16 vCPUs (Intel Xeon).", "r²SCAN+rVV10 relaxation, with the learned potential PET-MAD choosing the steps, 20 runs (97 to 119 atoms): 52 to 347 s each on 16 vCPUs (AMD EPYC, AMD EPYC 9755, Intel Xeon).", "r²SCAN+rVV10 single point, with a search for lower electronic states, 23 runs (97 to 119 atoms): 106 to 604 s each on 16 vCPUs (AMD EPYC, AMD EPYC 9755, Intel Xeon).", "r²SCAN+rVV10 relaxation of a molecule in the DFT code, with the learned potential PET-MAD choosing the steps, 3 runs (16 to 22 atoms): 40 to 105 s each on 8 vCPUs (AMD EPYC, Intel Xeon).", "r²SCAN+rVV10 single point of a molecule in the DFT code, with a search for lower electronic states, 5 runs (16 to 22 atoms): 48 to 114 s each on 8 vCPUs (AMD EPYC, Intel Xeon).", "r²SCAN+rVV10 search for saddles and their ends in the DFT code, with the learned potential PET-MAD choosing the steps (119 atoms): 1,230 s on 16 vCPUs (Intel Xeon).", "rev-vdW-DF2 single point of a molecule in the DFT code, with a search for lower electronic states, 4 runs (16 to 22 atoms): 55 to 99 s each on 8 vCPUs (AMD EPYC, Intel Xeon).", "RPBE single point of a molecule in the DFT code, with a search for lower electronic states, 4 runs (16 to 22 atoms): 22 to 29 s each on 8 vCPUs (AMD EPYC, Intel Xeon).", "HSE06-D3(BJ) single point of a molecule in the DFT code, with a search for lower electronic states (22 atoms): 39 s on 16 vCPUs (AMD EPYC).", "ωB97M-V single point of a molecule in the DFT code, with a search for lower electronic states (22 atoms): 91 s on 16 vCPUs (AMD EPYC).", "HSE06-D3(BJ) single point of a molecule in the DFT code, with a search for lower electronic states (16 atoms): 125 s on 8 vCPUs (Intel Xeon).", "ωB97M-V single point of a molecule in the DFT code, with a search for lower electronic states (16 atoms): 188 s on 8 vCPUs (Intel Xeon).", "rev-vdW-DF2 single point, with a search for lower electronic states, 6 runs (97 to 119 atoms): 85 to 135 s each on 16 vCPUs (AMD EPYC, AMD EPYC 9755, Intel Xeon 6975P-C).", "RPBE single point, with a search for lower electronic states, 6 runs (97 to 119 atoms): 62 to 198 s each on 16 vCPUs (AMD EPYC, AMD EPYC 9755, Intel Xeon).", "HSE06-D3(BJ) single point, with a search for lower electronic states, 6 runs (97 to 119 atoms): 20 to 24 s each on one H100.", "ωB97M-V single point, with a search for lower electronic states, 6 runs (97 to 119 atoms): 48 to 55 s each on one H100.", "rev-vdW-DF2 single points on 4 structures in the DFT code, with a search for lower electronic states (119 atoms): 417 s on 16 vCPUs (Intel Xeon).", "RPBE single points on 4 structures in the DFT code, with a search for lower electronic states (119 atoms): 742 s on 16 vCPUs (Intel Xeon Platinum 8259CL).", "HSE06-D3(BJ) single points on 4 structures in the DFT code, with a search for lower electronic states (119 atoms): 4,159 s on 16 vCPUs (Intel Xeon).", "ωB97M-V single points on 4 structures in the DFT code, with a search for lower electronic states (119 atoms): 8,118 s on 16 vCPUs (Intel Xeon).", "r²SCAN+rVV10 force constants by finite differences in the DFT code, 6 runs (97 to 119 atoms): 639 to 2,234 s each on 16 vCPUs (AMD EPYC, AMD EPYC 9755, Intel Xeon).", "r²SCAN+rVV10 force constants by finite differences in the DFT code, 2 runs (16 to 22 atoms): 202 to 553 s each on 8 vCPUs (Intel Xeon).", "search for bound states with the learned potential PET-MAD and D3(BJ), 2 runs (119 atoms): 381 to 610 s each on 16 vCPUs (AMD EPYC, AMD EPYC 9755).", "search for low forms with the learned potential PET-MAD and D3(BJ), 2 runs (92 to 103 atoms): 851 to 3,118 s each on 16 vCPUs (AMD EPYC).", "search for low forms with the learned potential PET-MAD and D3(BJ), 2 runs (92 to 97 atoms): 1,340 to 1,864 s each on 32 vCPUs (AMD EPYC, Intel Xeon).", "r²SCAN+rVV10 relaxation of a molecule in the DFT code, with the learned potential OrbMol-v2 choosing the steps, 2 runs (16 to 22 atoms): 45 to 56 s each on 16 vCPUs (AMD EPYC).", "HSE06-D3(BJ) single point of a molecule in the DFT code, with a search for lower electronic states, 2 runs (16 to 22 atoms): 11 to 19 s each on one H200.", "ωB97M-V single point of a molecule in the DFT code, with a search for lower electronic states, 2 runs (16 to 22 atoms): 24 to 29 s each on one H200."]}